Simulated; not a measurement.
{"formula": "CuPdRh2O6", "space_group": "Cmmm", "property": "magnetic ordering temperature, exchange couplings and magnons", "method": {"name": "r²SCAN linear response, with a classical Monte Carlo", "program": "The DFT code and UppASD 6.0.2"}, "notes": ["These values belong to the calculated collinear order, which may well not be the real one, and another order would have others.", "The spins are turned slightly, with all the electrons free to relax, and the energy is mapped on E = −Σ J e·e over pairs of unit vectors, so a positive J favours parallel spins.", "The response leaves out the U with which the crystal was relaxed.", "The model leaves out anisotropy, which can hold a collinear order against a small gain.", "The Curie–Weiss temperature is much rougher than an ordering temperature, and can have the wrong sign where couplings compete.", "A coupling's neighbours are the number of such pairs that an atom of its first site has, on average.", "An element's sites are numbered as they come in the structure.", "The remaining notes are on the crystal's structure and ground state.", "r²SCAN+U can choose the wrong magnetic order, or give one to a crystal that really has none."], "caution": "Some of these results are doubtful; see the notes after them.", "structure": {"cell": {"a": 7.219, "b": 9.923, "c": 3.063}, "sites": [["Cu", "2a", 0, 0, 0], ["Pd", "2b", 0.5, 0, 0], ["Rh", "4f", 0.25, 0.25, 0.5], ["O", "4j", 0, 0.1422, 0.5], ["O", "8p", 0.1885, 0.3629, 0]], "relaxed_in": "r²SCAN+U (U = 3 eV on Cu)", "starting_structure": "a calculated one from the Open Quantum Materials Database"}, "values": {"curie_temperature_K": null, "mean_field_temperature_K": null, "curie_weiss_temperature_K": 139, "model_keeps_the_order": false, "magnon_bandwidth_meV": null, "mean_spins_with_what_they_induce_μB": {"Cu": 0.99, "Rh": 0.81}, "chief_couplings": [{"pair": "Cu–Cu", "distance_Å": 3.06, "neighbours": 2, "J_meV": -6.6}, {"pair": "Cu–Cu", "distance_Å": 6.13, "neighbours": 2, "J_meV": -2.3}, {"pair": "Cu–Cu", "distance_Å": 6.13, "neighbours": 4, "J_meV": -1.2}, {"pair": "Rh–Rh", "distance_Å": 3.06, "neighbours": 2, "J_meV": 23.6}, {"pair": "Rh–Rh", "distance_Å": 3.61, "neighbours": 2, "J_meV": -2.1}, {"pair": "Rh–Rh", "distance_Å": 6.13, "neighbours": 2, "J_meV": -2.2}, {"pair": "Rh–Rh", "distance_Å": 6.13, "neighbours": 2, "J_meV": 1.7}, {"pair": "Rh–Rh", "distance_Å": 6.13, "neighbours": 2, "J_meV": -0.6}, {"pair": "Rh–Rh", "distance_Å": 6.86, "neighbours": 4, "J_meV": 1.6}, {"pair": "Rh–Rh", "distance_Å": 6.86, "neighbours": 4, "J_meV": -0.1}, {"pair": "Cu–Rh", "distance_Å": 3.43, "neighbours": 8, "J_meV": 2.4}]}, "ground_state": {"method": "r²SCAN+U", "program": "dft", "energy_above_hull_meV_per_atom": 83, "magnetic_order": "ferromagnetic", "kind_of_order_is_decided_in_this_method": false}, "notes_on_the_results": {"notes": ["An oxide or a halide without a gap is often a false metal, whose couplings can be far from the real crystal's.", "In this calculation it is a metal. The moments on Pd (0.13 μB), O1 (0.18 μB) and O2 (0.16 μB) count as induced, and not as spins. Induced moments are by Hirshfeld's partitioning.", "All of one atom's couplings add up to: Cu −1.48, Rh +64.5 meV. The model fades them out between 12 and 24 Å, and each sum is of the faded ones, though the chief couplings are given whole.", "Cooled in UppASD, the model ends in a spiral or canted state, 1.5 meV per spin below this order. That gain is 6.4% of the cooled state's energy. In that state the Cu–Cu pairs at 3.06 Å that are parallel in this order have a mean cosine of −1.00, and the Cu–Rh pairs at 3.43 Å that are parallel in this order have a mean cosine of 0.00.", "In a classical Monte Carlo (UppASD) the cooled state orders at 109 K, against 231 K in mean field. Since that state isn't the collinear order that was calculated, neither of its temperatures is given as a value. Couplings from small turns may not hold so far from the calculated order, so they suggest only that turning some spins would lower it. Moments this small change their size as they turn, which the model leaves out, so the temperatures may be wrong by a factor of two or more.", "The response is on a k-mesh of 1,024 points, with a smearing of 0.1 eV.", "A metal's distant couplings converge slowly. In our test on 142 metals of up to 16 atoms, by the force theorem, a k-mesh 1.5 times as fine, with the couplings faded out by 36 Å, changed the mean-field temperature by a median 1%. It changed those stiffnesses and magnon speeds that we would give as values by a median 3%, and one in ten by over 14%, and it reversed the order's stability against small turns in 9 of the metals.", "The remaining notes are on the crystal's structure and ground state.", "The magnetic order is undecided, since the lowest states are too close to rank with confidence.", "The crystal comes out as a metal with its U, which suits insulators: a U favours moments, and an order of charges or orbitals that would open a gap can be missed.", "The ground state leaves out spin–orbit coupling, which is strong on Rh, and can change or remove the moments, and with them the order and any gap."]}, "run_times": {"this_property": ["r²SCAN single point (10 atoms, 144 k-points, spin-polarised, light settings): 15 s on 4 vCPUs (AMD EPYC).", "r²SCAN single point with exchange couplings (10 atoms, 1,024 k-points, spin-polarised): 5.8 min on 8 vCPUs (Intel Xeon).", "UppASD, classical Heisenberg Monte Carlo temperature scan with the model's ground state (3 spins and 2,364 couplings per cell, supercells of some thousands of spins): 10 min on 4 vCPUs (AMD EPYC).", "Together these used 88 vCPU-minutes."]}}